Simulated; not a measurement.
{"material": "amorphous Si₅₈Ca₃₄Al₈ oxynitride with 32% N", "family": "silicate glasses and oxynitrides", "design": {"base": "Si", "second": "Al", "second_percent": 8, "third": "Ca", "third_percent": 34, "fourth": null, "fourth_percent": 0, "nitrogen": 32}, "nominal_atomic_percent": {"Al": 3.34, "Ca": 14.19, "N": 18.65, "O": 39.63, "Si": 24.2}, "method": "One cell of this glass, which learned potentials quenched from the melt and DFT then relaxed. One cell's values scatter about the glass's. Springs kept the hot anions from pairing. So fast a quench leaves more disorder than a real glass has, and the composition may really crystallise or unmix. VASP then calculated the cells in r²SCAN+rVV10 at one k-point, without spin. A cell counts as relaxed if no force is over 0.15 eV/Å. A learned potential proposes how the ions follow a strain or a field, and directions in which it slides are pinned. That can leave one cell's modulus a fifth too high. The moduli are Voigt's averages, an upper bound. Neighbours are counted within 1.32 times the cation's usual distance to its three nearest anions, and their means are over the cations. The mean bond length averages each kind of bond's median. The formation energy is from the elements' crystals and molecules, whose runs had their own cutoff and k-meshes, with no correction. The electrons' responses are plain r²SCAN's. The spectrum is of independent electrons on a finer mesh, with the empty bands raised by HSE06's shift. Tauc's line is fitted where α is 30,000 to 200,000 per cm, and no gap is given where it ends well below the cells' lowest transitions. The index is at 633 nm, from ε∞ in a finite field, with that spectrum's dispersion.", "check_against_measurements": {"summary": "Against measurements on dense films and bulk glasses of oxides and oxynitrides, this method's mean error, and its root-mean-square error in a change, were: density 1% low and 5% (45 cases); Young's modulus 18% low and 21% (29 cases); index 1% high and 3% (34 cases); dielectric constant κ 3% low and 37% (76 cases); Tauc gap 13% low and 23% (31 cases, and 1 with no value). Over amorphous materials of all sorts, they were 1% high and 2% for 50 bond lengths, and 1% high and 13% for 53 coordination numbers. No formation energy or thermal conductivity was compared.", "properties": {"density": {"bar": "met", "least_change_taken_as_resolved": "12%"}, "Young's modulus": {"bar": "missed, with an error in a change of 21% (23% among films), against a bar of 11% and 64% for predicting no change", "least_change_taken_as_resolved": "26%"}, "refractive index": {"bar": "missed, with an error in a change of 4.1% among films, against a bar of 3.5% and 19% for predicting no change", "least_change_taken_as_resolved": "7%"}, "dielectric constant κ": {"bar": "missed, with an error in a change of 37% (45% among films), against a bar of 15% and 90% for predicting no change", "least_change_taken_as_resolved": "45%"}, "Tauc gap": {"bar": "missed, with an error in a change of 23%, against a bar of 9% and 39% for predicting no change", "least_change_taken_as_resolved": "26%"}, "mean bond length": {"bar": "missed, with an error in a change of 2.7% among films, against a bar of 2% and 22% for predicting no change", "least_change_taken_as_resolved": "4%"}, "mean coordination number": {"bar": "missed, with an error in a change of 13% (15% among films), against a bar of 10% and 69% for predicting no change", "least_change_taken_as_resolved": "17%"}}}, "atoms_in_the_cell": {"Al": 3, "Ca": 15, "N": 19, "O": 41, "Si": 25}, "density_g_per_cm3": 2.921, "youngs_modulus_gpa": 115.603, "mean_coordination": 4.698, "mean_bond_length_angstrom": 2.016, "formation_energy_ev_per_atom": -2.549, "static_dielectric_constant": 8.945, "refractive_index": 1.772, "tauc_gap_ev": 4.948, "bulk_modulus_gpa": 83.706, "shear_modulus_gpa": 45.519, "electronic_dielectric_constant": 3.071, "hse06_gap_between_levels_at_gamma_ev": 4.441, "failures": [], "structure_from_the_learned_potential": {"cubic_cell_side_angstrom": 10.961, "positions_angstrom": {"Al": [[6.922, 4.406, 7.638], [6.685, 6.757, 9.764], [0.588, 2.432, 9.514]], "Ca": [[6.372, 1.867, 4.043], [9.446, 2.521, 5.558], [8.356, 8.15, 3.999], [4.177, 10.014, 5.448], [2.229, 8.019, 7.69], [6.235, 7.349, 6.685], [9.674, 5.667, 8.293], [8.146, 1.795, 8.501], [2.749, 7.485, 0.625], [1.764, 10.719, 10.852], [0.135, 5.642, 1.323], [9.569, 8.646, 10.044], [1.385, 4.367, 6.239], [3.915, 1.095, 8.95], [5.962, 5.714, 2.607]], "N": [[4.485, 3.455, 0.239], [3.317, 3.459, 4.864], [3.526, 2.888, 7.577], [1.635, 1.41, 5.989], [0.776, 7.635, 3.19], [5.324, 4.76, 6.656], [9.741, 9.448, 2.558], [0.522, 9.765, 7.31], [1.689, 1.77, 3.15], [2.088, 5.288, 10.711], [10.488, 5.287, 4.378], [2.416, 3.822, 2.037], [6.669, 5.351, 0.066], [9.272, 1.139, 1.725], [0.579, 3.975, 8.564], [1.838, 6.565, 5.448], [1.931, 10.17, 4.447], [8.091, 0.126, 10.153], [8.584, 3.314, 3.61]], "O": [[8.696, 5.616, 2.138], [7.476, 7.959, 10.863], [4.403, 5.947, 4.433], [10.685, 3.416, 1.88], [9.912, 1.901, 9.935], [4.797, 5.05, 9.212], [1.44, 1.009, 8.758], [6.669, 7.805, 2.55], [3.11, 10.559, 7.413], [9.398, 5.592, 10.581], [5.836, 3.932, 4.011], [3.407, 8.146, 3.666], [9.327, 8.072, 7.906], [10.48, 0.722, 4.196], [10.362, 7.784, 5.535], [9.11, 9.869, 5.991], [6.524, 3.28, 9.099], [2.765, 5.454, 7.9], [7.655, 1.101, 6.263], [3.632, 0.848, 0.279], [0.739, 6.684, 8.782], [6.122, 1.469, 0.619], [5.002, 8.344, 0.48], [4.404, 2.031, 2.611], [6.567, 9.517, 5.629], [10.579, 10.461, 10.92], [6.684, 10.086, 1.317], [7.998, 0.023, 3.944], [1.226, 2.081, 0.241], [8.279, 3.427, 0.857], [5.527, 7.884, 8.936], [3.166, 8.964, 9.784], [8.446, 3.722, 7.17], [1.676, 9.403, 1.822], [7.321, 6.015, 8.291], [4.039, 5.867, 1.45], [7.79, 6.002, 4.544], [0.086, 7.777, 0.597], [4.079, 7.847, 6.195], [4.555, 1.235, 5.495], [5.515, 10.415, 9.85]], "Si": [[4.08, 4.46, 7.838], [4.586, 1.908, 0.957], [7.757, 10.608, 5.587], [0.082, 8.645, 1.938], [3.261, 4.635, 0.774], [3.331, 2.134, 6.071], [1.506, 5.285, 9.118], [3.345, 7.074, 4.966], [4.766, 8.941, 9.911], [1.553, 0.123, 7.331], [9.432, 0.034, 3.044], [8.884, 5.041, 3.812], [6.53, 8.489, 1.147], [9.143, 2.805, 2.098], [10.162, 8.885, 6.787], [1.981, 8.917, 3.412], [1.194, 0.691, 4.415], [9.481, 0.668, 10.957], [3.066, 2.818, 3.271], [6.666, 0.057, 10.949], [5.715, 4.161, 10.246], [1.166, 2.664, 1.741], [8.272, 5.042, 0.598], [4.779, 4.472, 5.052], [0.362, 6.755, 4.639]]}}, "structure_relaxed_by_dft": {"cubic_cell_side_angstrom": 10.945, "positions_angstrom": {"Al": [[6.909, 4.398, 7.629], [6.675, 6.748, 9.751], [0.591, 2.439, 9.511]], "Ca": [[6.361, 1.852, 4.011], [9.445, 2.515, 5.562], [8.356, 8.112, 4.008], [4.177, 10.004, 5.441], [2.23, 8.024, 7.674], [6.239, 7.358, 6.687], [9.655, 5.663, 8.262], [8.135, 1.789, 8.5], [2.747, 7.49, 0.65], [1.766, 10.702, 10.82], [0.126, 5.644, 1.304], [9.568, 8.636, 10.005], [1.393, 4.363, 6.25], [3.925, 1.087, 8.936], [5.957, 5.698, 2.602]], "N": [[4.467, 3.453, 0.238], [3.313, 3.469, 4.863], [3.515, 2.892, 7.574], [1.621, 1.422, 5.984], [0.77, 7.624, 3.177], [5.318, 4.749, 6.653], [9.704, 9.421, 2.567], [0.472, 9.778, 7.318], [1.681, 1.774, 3.158], [2.077, 5.304, 10.698], [10.479, 5.263, 4.374], [2.412, 3.825, 2.033], [6.661, 5.346, 0.073], [9.271, 1.134, 1.721], [0.577, 3.982, 8.553], [1.863, 6.531, 5.419], [1.922, 10.152, 4.464], [8.085, 0.112, 10.147], [8.574, 3.296, 3.606]], "O": [[8.701, 5.605, 2.138], [7.47, 7.95, 10.842], [4.433, 5.944, 4.425], [10.669, 3.421, 1.864], [9.905, 1.899, 9.927], [4.793, 5.057, 9.208], [1.442, 1.02, 8.75], [6.681, 7.776, 2.547], [3.09, 10.542, 7.399], [9.388, 5.59, 10.557], [5.835, 3.913, 3.999], [3.401, 8.138, 3.653], [9.255, 8.07, 7.871], [10.455, 0.71, 4.193], [10.388, 7.723, 5.563], [9.093, 9.769, 5.858], [6.5, 3.268, 9.086], [2.762, 5.463, 7.894], [7.694, 1.066, 6.287], [3.632, 0.833, 0.277], [0.728, 6.698, 8.752], [6.119, 1.48, 0.621], [4.999, 8.328, 0.484], [4.393, 2.033, 2.608], [6.535, 9.509, 5.616], [10.575, 10.434, 10.921], [6.662, 10.076, 1.329], [7.964, 0.049, 3.926], [1.234, 2.082, 0.241], [8.268, 3.421, 0.85], [5.518, 7.874, 8.921], [3.154, 8.95, 9.774], [8.433, 3.714, 7.163], [1.657, 9.414, 1.827], [7.309, 6.002, 8.282], [4.035, 5.871, 1.45], [7.779, 5.976, 4.548], [0.083, 7.771, 0.587], [4.082, 7.845, 6.185], [4.546, 1.239, 5.488], [5.504, 10.404, 9.837]], "Si": [[4.074, 4.463, 7.838], [4.576, 1.907, 0.954], [7.746, 10.578, 5.561], [0.067, 8.648, 1.926], [3.251, 4.641, 0.77], [3.323, 2.141, 6.067], [1.495, 5.298, 9.105], [3.363, 7.062, 4.95], [4.758, 8.929, 9.899], [1.532, 0.136, 7.321], [9.404, 0.029, 3.037], [8.874, 5.016, 3.81], [6.53, 8.475, 1.15], [9.132, 2.795, 2.092], [10.131, 8.86, 6.762], [1.964, 8.906, 3.416], [1.184, 0.693, 4.416], [9.472, 0.661, 0.0], [3.058, 2.826, 3.272], [6.658, 0.062, 10.94], [5.704, 4.156, 10.241], [1.166, 2.663, 1.743], [8.262, 5.035, 0.593], [4.788, 4.463, 5.049], [0.383, 6.722, 4.626]]}}, "run_times": ["melt and quench on the learned potential PET-MAD-S 1.6 (with VASP's single points, to correct its pressure), 6 runs (98 to 103 atoms): 6,938 to 8,764 s each on 4 vCPUs (AMD EPYC).", "r²SCAN+rVV10 relaxation in VASP, 6 runs (98 to 103 atoms): 293 to 1,116 s each on 16 vCPUs (AMD EPYC).", "r²SCAN response to a field in VASP, 4 runs (98 to 103 atoms): 899 to 1,632 s each on 16 vCPUs (AMD EPYC, Intel Xeon).", "r²SCAN+rVV10 force constants in VASP, 4 runs (98 to 103 atoms): 409 to 888 s each on 16 vCPUs (AMD EPYC, Intel Xeon).", "r²SCAN+rVV10 elastic constants in VASP, 6 runs (98 to 103 atoms): 681 to 1,642 s each on 16 vCPUs (AMD EPYC, Intel Xeon).", "HSE06 levels in VASP, 4 runs (98 to 103 atoms): 113 to 228 s each on 16 vCPUs (AMD EPYC, Intel Xeon).", "r²SCAN optical spectrum in VASP, 4 runs (98 to 103 atoms): 574 to 938 s each on 16 vCPUs (AMD EPYC, Intel Xeon)."]}